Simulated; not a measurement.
{"formula": "Pd3CuAl2", "space_group": "P4/mmm", "property": "optical response and colour of a metal", "method": {"name": "r²SCAN", "program": "dft", "known_error": "In our tests on 21 metals, its reflectance near 633 nm missed the measured one by 4 percentage points in the median, but by 19 to 28 in copper, TiN and AuAl₂, and in an earlier test by 38 in VN."}, "notes": ["The spectrum is that of independent particles, without local fields or spin–orbit coupling. The free electrons' damping isn't calculated, but taken as 0.1 eV. The transitions between bands are smeared by 0.1 eV, and their lifetimes, which would smooth peaks and dips, are left out.", "A reflectance is a flat surface's at normal incidence, and the colour is that of its mirror reflection in daylight. They and ε are means over polarisations. The film is free-standing and has that mean ε, and the sunlight is AM1.5G. The sphere is far smaller than the wavelength, and a value for a range is a mean over photon energy.", "The lowest plasmon is taken as the first energy at which ε₁ rises through zero with an ε₂ under 2, or under 5 if that zero is sharp. The strongest peak of energy loss can lie far higher. Over 8 eV ε₁ often grazes zero, so the plasmon can be many eV wide, and another zero could have counted. Its energy hasn't been tested against measurement."], "structure": {"cell": {"a": 3.045, "c": 8.935}, "sites": [["Pd", "1a", 0, 0, 0], ["Pd", "2g", 0, 0, 0.3311], ["Cu", "1d", 0.5, 0.5, 0.5], ["Al", "2h", 0.5, 0.5, 0.1739]], "relaxed_in": "r²SCAN", "starting_structure": "a calculated one from the Alexandria database"}, "values": {"unscreened_plasma_energy_of_free_electrons_eV": 6.9, "least_unscreened_plasma_energy_over_polarisations_eV": 6.67, "polarisation_of_plasmon_and_onset": "none, as they are those of the mean ε", "lowest_plasmon_eV": 16.39, "interband_onset_eV": null, "reflectance_percent": {"450 nm": 44, "550 nm": 59, "633 nm": 68, "650 nm": 69}, "permittivity_at_633_nm": {"ε1": -10, "ε2": 10}, "interband_ε2": {"0.5 eV": 34, "0.75 eV": 31, "1 eV": 15, "1.25 eV": 15, "1.5 eV": 15, "2 eV": 9.3, "3 eV": 7.1, "5 eV": 4.9}, "plasmonic_quality_−ε1/ε2_at_633_nm": 0.98, "colour_CIELAB": {"L*": 82, "a*": 1, "b*": 15, "C*": 15}, "sunlight_absorbed_by_an_opaque_piece_percent": 31, "daylight_through_a_10_nm_film_percent": 41, "width_of_hyperbolic_range_eV": 0.0, "absorption_of_a_small_sphere_in_water_um2_per_um3": {"400 to 700 nm": 30, "700 to 1350 nm": 4.4}, "mean_interband_ε2_from_800_to_2500_nm": 22}, "ground_state": {"method": "r²SCAN", "program": "dft", "energy_above_hull_meV_per_atom": 30, "magnetic_order": "none"}, "notes_on_the_results": {"notes": ["The free electrons' plasma energy is 6.90 eV (7.0 across c and 6.7 along c). The mean ε₁ first rises through zero at 3.65 eV, but with an ε₂ of 6.7 that is too damped to count as a plasmon. The lowest zero that is sharp, or has little loss, is the plasmon at 16.39 eV.", "Up to 8 eV, the mean ε₂ of the transitions between bands has a local peak of 5.9 at 5.8 eV. It is already over 1 at 0.3 eV, the lowest energy that is looked at, so no onset is given. A clear window, in which it stays under 1 just above the plasmon, is looked for only where the plasmon lies under 5 eV.", "Between 0.5 and 5 eV, a small sphere of it in water absorbs with its most prominent peak at 4.90 eV, where its cross-section for each volume is 66 μm² per μm³ and ε is 0.21 + 5.0i. The sphere's plasmon needs ε₁ near −3.5 and a small ε₂.", "From 4.04 eV to 4.76 eV, ε₁ is negative for one polarisation and positive for another, and that is the widest of several such stretches. But to count as hyperbolic it has to be larger in size than ε₂ in both, and no such range is 0.05 eV wide. Within that stretch it comes nearest at 4.44 eV, where ε is −0.40 + 6.1i across c and 0.53 + 7.6i along c."]}, "run_times": {"this_property": ["r²SCAN single point with independent-particle optics (6 atoms, 726 k-points, 363-point k-mesh for the optics, 84 bands, k·p interpolation between the k-points): 60 s on 4 vCPUs (AMD EPYC)."]}}